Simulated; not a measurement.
{"series": "Os adatoms on faces of Ta", "what_changes": "the face", "about": "These values are gathered from the members' own records, and the series may have further members that aren't given here. A pair of members is compared in the methods that have both. The methods disagree on it if two put it in opposite orders, each by more than any stated margin, and it's otherwise too close to tell if one is within that margin. Signs are counted likewise. A percentage is null where the mean size is within the margin. Agreement between methods doesn't show that they're right.", "quantities": [{"quantity": "barrier for hopping, in the easiest direction, in eV", "methods_and_checks": ["Plane-wave PAW in the DFT code. Sites and paths were searched on a learned potential that was corrected to each member's first method, and were converged in every semilocal one, while any hybrid's values are single points. A barrier for hopping is the highest saddle on the lowest route that was found from the adatom's lowest site to a copy of it, less that site's energy. On flat faces, mostly of metals, r²SCAN+rVV10's barriers have a median error of 26% against 87 measurements, which misses our mark of 20%."], "members": [{"member": "Ta(100)", "note": "Its own record lists a doubt.", "r²SCAN+rVV10": 2.011, "PBEsol": 2.001, "RPBE": 2.021}, {"member": "Ta(110)", "r²SCAN+rVV10": 0.857, "PBEsol": 0.849, "RPBE": 0.823}], "agreement": {"margin": 0.02, "all methods": {"on_each_member's_sign": {"agree": 2, "disagree": 0}, "on_each_pair's_order": {"agree": 1, "disagree": 0}}, "PBEsol against r²SCAN+rVV10": {"on_each_member's_sign": {"agree": 2, "disagree": 0}, "on_each_pair's_order": {"agree": 1, "disagree": 0}, "mean_difference": -0.009, "mean_absolute_difference_as_percent_of_the_mean_size": 0.6, "mean_absolute_difference_in_changes_between_members_as_percent_of_their_mean_size": 0.2}, "RPBE against r²SCAN+rVV10": {"on_each_member's_sign": {"agree": 2, "disagree": 0}, "on_each_pair's_order": {"agree": 1, "disagree": 0}, "mean_difference": -0.012, "mean_absolute_difference_as_percent_of_the_mean_size": 1.5, "mean_absolute_difference_in_changes_between_members_as_percent_of_their_mean_size": 3.8}}}, {"quantity": "adsorption energy, in eV", "methods_and_checks": ["Plane-wave PAW in the DFT code. Sites and paths were searched on a learned potential that was corrected to each member's first method, and were converged in every semilocal one, while any hybrid's values are single points. An adsorption energy is from the clean slab and the free atom, and is negative where the atom binds. Against 26 measured adsorption energies of metal atoms, nearly all on metals, r²SCAN+rVV10's median error is 26% (0.53 eV; always guessing the measured median gives 15%), and it binds too strongly in 21. That misses our mark of 10%."], "members": [{"member": "Ta(100)", "note": "Its own record lists a doubt.", "r²SCAN+rVV10": -9.15, "PBEsol": -9.956, "RPBE": -8.352}, {"member": "Ta(110)", "r²SCAN+rVV10": -8.317, "PBEsol": -8.975, "RPBE": -7.596}], "agreement": {"margin": 0.02, "all methods": {"on_each_member's_sign": {"agree": 2, "disagree": 0}, "on_each_pair's_order": {"agree": 1, "disagree": 0}}, "PBEsol against r²SCAN+rVV10": {"on_each_member's_sign": {"agree": 2, "disagree": 0}, "on_each_pair's_order": {"agree": 1, "disagree": 0}, "mean_difference": -0.732, "mean_absolute_difference_as_percent_of_the_mean_size": 8.4, "mean_absolute_difference_in_changes_between_members_as_percent_of_their_mean_size": 17.8}, "RPBE against r²SCAN+rVV10": {"on_each_member's_sign": {"agree": 2, "disagree": 0}, "on_each_pair's_order": {"agree": 1, "disagree": 0}, "mean_difference": 0.76, "mean_absolute_difference_as_percent_of_the_mean_size": 8.7, "mean_absolute_difference_in_changes_between_members_as_percent_of_their_mean_size": 9.2}}}]}